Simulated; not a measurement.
{"material": "amorphous Ta₅₄Si₃₀Al₈La₈ oxide", "family": "amorphous high-κ oxides", "design": {"base": "Ta", "second": "Si", "second_percent": 30, "third": "Al", "third_percent": 8, "fourth": "La", "fourth_percent": 8, "nitrogen": 0}, "nominal_atomic_percent": {"Al": 2.51, "La": 2.51, "O": 68.65, "Si": 9.4, "Ta": 16.93}, "method": "One cell of this glass, which learned potentials quenched from the melt and DFT then relaxed. One cell's values scatter about the glass's. Springs kept the hot anions from pairing. So fast a quench leaves more disorder than a real glass has, and the composition may really crystallise or unmix. VASP then calculated the cells in r²SCAN+rVV10 at one k-point, without spin. A learned potential proposes how the ions follow a strain or a field, and directions in which it slides are pinned. That can leave one cell's modulus a fifth too high. The moduli are Voigt's averages, an upper bound. Neighbours are counted within 1.32 times the cation's usual distance to its three nearest anions, and their means are over the cations. The mean bond length averages each kind of bond's median. The formation energy is from the elements' crystals and molecules, with no correction. The electrons' responses are plain r²SCAN's. The spectrum is of independent electrons on a finer mesh, with the empty bands raised by HSE06's shift. Tauc's line is fitted where α is 30,000 to 200,000 per cm, and no gap is given where it ends well below the cells' lowest transitions. The index is at 633 nm, from ε∞ in a finite field, with that spectrum's dispersion.", "check_against_measurements": {"summary": "Against measurements on dense films and bulk glasses of oxides and oxynitrides, this method's mean error, and its root-mean-square error in a change, were: density 1% low and 5% (45 cases); Young's modulus 18% low and 21% (29 cases); index 1% high and 3% (34 cases); dielectric constant κ 3% low and 37% (76 cases); Tauc gap 13% low and 23% (31 cases, and 1 with no value). Over amorphous materials of all sorts, they were 1% high and 2% for 50 bond lengths, and 1% high and 13% for 53 coordination numbers. No formation energy or thermal conductivity was compared.", "properties": {"density": {"bar": "met", "least_change_taken_as_resolved": "12%"}, "Young's modulus": {"bar": "missed, with an error in a change of 21% (23% among films), against a bar of 11% and 64% for predicting no change", "least_change_taken_as_resolved": "26%"}, "refractive index": {"bar": "missed, with an error in a change of 4.1% among films, against a bar of 3.5% and 19% for predicting no change", "least_change_taken_as_resolved": "7%"}, "dielectric constant κ": {"bar": "missed, with an error in a change of 37% (45% among films), against a bar of 15% and 90% for predicting no change", "least_change_taken_as_resolved": "57%"}, "Tauc gap": {"bar": "missed, with an error in a change of 23%, against a bar of 9% and 39% for predicting no change", "least_change_taken_as_resolved": "26%"}, "mean bond length": {"bar": "missed, with an error in a change of 2.7% among films, against a bar of 2% and 22% for predicting no change", "least_change_taken_as_resolved": "4%"}, "mean coordination number": {"bar": "missed, with an error in a change of 13% (15% among films), against a bar of 10% and 69% for predicting no change", "least_change_taken_as_resolved": "17%"}}}, "atoms_in_the_cell": {"Al": 3, "La": 2, "O": 70, "Si": 10, "Ta": 17}, "density_g_per_cm3": 5.269, "youngs_modulus_gpa": 76.838, "mean_coordination": 4.938, "mean_bond_length_angstrom": 1.907, "formation_energy_ev_per_atom": -3.046, "bulk_modulus_gpa": 61.337, "shear_modulus_gpa": 29.754, "failures": [], "structure_from_the_learned_potential": {"cubic_cell_side_angstrom": 11.52, "positions_angstrom": {"Al": [[5.89, 5.005, 11.384], [9.884, 8.577, 8.778], [11.401, 8.017, 3.099]], "La": [[6.672, 10.98, 9.36], [11.132, 1.994, 4.152]], "O": [[9.23, 0.008, 1.749], [1.355, 9.86, 10.993], [5.306, 10.107, 1.993], [0.225, 6.273, 2.946], [5.208, 10.929, 4.507], [5.376, 3.704, 10.448], [6.16, 4.399, 1.5], [7.484, 8.823, 1.618], [5.879, 3.281, 4.265], [5.763, 8.634, 11.154], [0.854, 8.854, 1.965], [11.36, 3.486, 8.727], [6.952, 10.997, 0.118], [4.534, 4.917, 5.73], [2.564, 1.541, 0.006], [10.427, 2.116, 6.598], [2.167, 4.852, 4.224], [8.997, 0.785, 8.302], [4.884, 9.345, 8.86], [9.27, 10.09, 9.493], [0.787, 5.812, 9.492], [9.136, 6.943, 0.772], [2.671, 10.955, 8.71], [0.869, 3.578, 6.178], [3.86, 2.793, 2.007], [9.629, 6.708, 5.147], [7.337, 5.546, 5.547], [9.718, 8.56, 7.041], [7.536, 10.402, 3.657], [9.766, 8.442, 2.828], [3.086, 5.884, 2.022], [2.47, 5.613, 7.281], [7.536, 2.638, 6.184], [7.448, 8.193, 5.236], [7.89, 6.647, 3.148], [2.649, 9.489, 4.176], [2.359, 8.658, 7.042], [6.423, 1.592, 9.257], [1.247, 3.11, 2.483], [2.791, 11.123, 6.161], [5.86, 3.779, 7.813], [5.168, 7.529, 1.977], [7.218, 5.917, 10.856], [2.873, 7.584, 9.377], [9.705, 5.004, 10.686], [0.875, 4.982, 0.504], [3.029, 8.233, 0.67], [5.176, 9.025, 6.136], [0.5, 11.455, 4.607], [6.6, 1.372, 2.161], [7.514, 11.062, 6.518], [4.501, 6.218, 11.355], [0.365, 0.787, 1.79], [9.216, 0.878, 4.728], [3.164, 0.818, 3.388], [9.817, 2.623, 2.204], [4.804, 0.041, 7.47], [0.194, 8.508, 8.984], [5.533, 6.623, 8.627], [9.271, 0.947, 10.868], [2.678, 10.728, 1.56], [3.361, 2.526, 6.119], [0.379, 10.421, 7.229], [0.016, 8.524, 4.904], [9.117, 7.319, 9.632], [11.315, 2.673, 11.292], [1.328, 1.564, 7.704], [11.363, 0.179, 9.593], [3.936, 2.301, 8.783], [0.132, 6.803, 6.84]], "Si": [[3.881, 6.957, 1.171], [10.576, 7.674, 6.029], [5.459, 2.852, 9.124], [1.903, 9.422, 0.925], [8.737, 6.351, 10.828], [8.06, 6.785, 4.758], [0.215, 2.699, 7.385], [8.6, 7.681, 2.089], [9.736, 0.137, 9.569], [5.894, 8.785, 1.221]], "Ta": [[1.433, 5.03, 2.323], [2.223, 1.484, 1.7], [3.933, 9.779, 7.257], [8.656, 1.209, 6.421], [1.205, 10.119, 5.574], [2.693, 4.356, 5.885], [6.213, 4.128, 5.996], [5.604, 2.95, 2.463], [1.481, 6.954, 8.204], [0.996, 10.302, 9.159], [3.203, 1.205, 7.474], [6.707, 9.947, 5.245], [4.715, 7.607, 9.79], [10.342, 1.472, 0.922], [11.406, 4.364, 10.456], [7.445, 11.2, 1.864], [3.804, 10.627, 3.287]]}}, "structure_relaxed_by_dft": {"cubic_cell_side_angstrom": 11.508, "positions_angstrom": {"Al": [[5.861, 4.939, 11.491], [9.834, 8.502, 8.748], [11.492, 7.951, 3.05]], "La": [[6.63, 10.966, 9.389], [10.978, 2.094, 4.183]], "O": [[9.134, 0.093, 1.84], [1.408, 9.86, 10.925], [5.306, 10.045, 1.964], [0.343, 6.207, 2.875], [5.189, 10.923, 4.524], [5.332, 3.781, 10.386], [5.926, 4.169, 1.57], [7.557, 8.85, 1.637], [5.583, 3.221, 4.279], [5.872, 8.568, 11.107], [0.915, 8.828, 1.909], [11.445, 3.529, 8.727], [6.901, 10.948, 0.16], [4.52, 4.967, 5.823], [2.46, 1.695, 11.492], [10.324, 2.167, 6.684], [2.239, 4.8, 4.234], [8.91, 0.722, 8.345], [4.871, 9.283, 8.87], [9.233, 10.003, 9.489], [0.688, 5.911, 9.524], [9.227, 7.044, 0.705], [2.666, 10.95, 8.682], [0.839, 3.536, 6.13], [3.375, 3.267, 1.989], [9.66, 6.686, 5.11], [7.357, 5.452, 5.413], [9.734, 8.543, 6.998], [7.474, 10.396, 3.676], [9.859, 8.431, 2.827], [3.08, 6.066, 2.119], [2.41, 5.497, 7.367], [7.457, 2.539, 6.032], [7.437, 8.119, 5.199], [7.972, 6.63, 3.074], [2.69, 9.612, 4.075], [2.35, 8.641, 7.104], [6.382, 1.599, 9.301], [1.027, 3.054, 2.584], [2.832, 11.104, 6.143], [5.911, 3.733, 7.767], [5.282, 7.511, 1.965], [7.248, 5.83, 11.055], [2.92, 7.476, 9.376], [9.747, 5.003, 10.731], [1.074, 4.848, 0.468], [3.172, 8.365, 0.68], [5.137, 9.002, 6.12], [0.65, 0.09, 4.527], [6.35, 1.344, 2.171], [7.463, 10.983, 6.568], [4.513, 6.206, 11.4], [0.31, 0.775, 1.734], [9.277, 0.678, 4.858], [3.706, 1.076, 2.964], [9.721, 2.656, 2.23], [4.803, 0.036, 7.522], [0.158, 8.5, 8.945], [5.622, 6.557, 8.65], [9.219, 0.838, 10.897], [2.616, 10.837, 1.569], [3.351, 2.479, 6.081], [0.41, 10.425, 7.135], [0.078, 8.533, 4.853], [9.024, 7.228, 9.557], [11.196, 2.662, 11.265], [1.304, 1.544, 7.685], [11.312, 0.145, 9.532], [3.916, 2.345, 8.745], [0.18, 6.799, 6.782]], "Si": [[3.927, 7.02, 1.208], [10.611, 7.677, 5.975], [5.45, 2.878, 9.103], [1.942, 9.473, 0.892], [8.745, 6.316, 10.837], [8.09, 6.729, 4.694], [0.197, 2.702, 7.384], [8.69, 7.707, 2.061], [9.689, 0.061, 9.586], [5.999, 8.752, 1.182]], "Ta": [[1.569, 4.922, 2.324], [2.153, 1.553, 1.678], [3.919, 9.76, 7.285], [8.605, 1.156, 6.466], [1.239, 10.18, 5.462], [2.7, 4.308, 5.912], [6.178, 4.088, 5.937], [5.149, 2.815, 2.53], [1.484, 6.936, 8.2], [0.968, 10.272, 9.083], [3.187, 1.189, 7.486], [6.696, 9.872, 5.269], [4.765, 7.528, 9.8], [10.261, 1.491, 0.944], [11.453, 4.366, 10.475], [7.352, 11.253, 1.913], [3.921, 10.692, 3.185]]}}, "run_times": ["melt and quench on the learned potential PET-MAD-S 1.6, 6 runs (99 to 102 atoms): 3,841 to 5,104 s each on 4 vCPUs (Intel Xeon).", "r²SCAN+rVV10 relaxation in VASP, 6 runs (99 to 102 atoms): 763 to 2,235 s each on 16 vCPUs (AMD EPYC, Intel Xeon).", "r²SCAN response to a field in VASP, 3 runs (99 to 102 atoms): 1,360 to 3,021 s each on 16 vCPUs (AMD EPYC, Intel Xeon).", "r²SCAN+rVV10 force constants in VASP, 3 runs (99 to 102 atoms): 641 to 1,106 s each on 16 vCPUs (AMD EPYC, Intel Xeon).", "r²SCAN+rVV10 elastic constants in VASP, 5 runs (99 to 102 atoms): 961 to 1,787 s each on 16 vCPUs (AMD EPYC, Intel Xeon).", "HSE06 levels in VASP, 3 runs (99 to 102 atoms): 242 to 360 s each on 16 vCPUs (AMD EPYC, Intel Xeon).", "r²SCAN optical spectrum in VASP, 3 runs (99 to 102 atoms): 671 to 1,093 s each on 16 vCPUs (AMD EPYC, Intel Xeon).", "r²SCAN response to a field in VASP (again, by damped steps, as the Born charges had missed their sum rule), 2 runs (99 to 102 atoms): 2,791 to 3,730 s each on 16 vCPUs (AMD EPYC)."]}